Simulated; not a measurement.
{"formula": "Sc6As3TeSe2", "space_group": "C2/m", "property": "electric field gradients and quadrupole couplings", "method": {"name": "r²SCAN", "program": "dft", "known_error": "In our tests on 74 crystals, 83 quadrupole couplings of various elements lay typically 10% from the measured ones, and within 25% four times in five, though small ones can be far off."}, "notes": ["The gradients are for atoms at rest. Vzz is the tensor's principal value of largest size. A coupling is the size of eQVzz/h, for the isotope's tabulated quadrupole moment Q (Stone, IAEA, INDC(NDS)-0833, 2021). A site's number counts its element's sites in the structure's order.", "Spin–orbit coupling is left out, which can move the gradients at and beside Te. In our tests it moved some heavy elements' by next to nothing, and Bi's in Bi₂Se₃ by over half."], "caution": "Some of these results are doubtful; see the notes after them.", "structure": {"cell": {"a": 17.138, "b": 3.906, "c": 7.884, "beta": 103.92}, "sites": [["Sc", "4i", 0.1641, 0, 0.092], ["Sc", "4i", 0.1759, 0, 0.5776], ["Sc", "4i", 0.4976, 0, 0.7731], ["As", "2a", 0, 0, 0], ["As", "4i", 0.3352, 0, 0.668], ["Te", "2c", 0, 0, 0.5], ["Se", "4i", 0.3321, 0, 0.1657]], "relaxed_in": "r²SCAN", "starting_structure": "a calculated one from the Alexandria database"}, "values": {"sites": {"Sc1": {"Vzz_1e21_V_per_m2": 0.22, "asymmetry": 0.89, "isotope": "45Sc", "quadrupole_coupling_size_MHz": 1.18, "highest_NQR_line_MHz": 0.232}, "Sc2": {"Vzz_1e21_V_per_m2": -0.93, "asymmetry": 0.26, "isotope": "45Sc", "quadrupole_coupling_size_MHz": 4.97, "highest_NQR_line_MHz": 1.06}, "Sc3": {"Vzz_1e21_V_per_m2": 1.02, "asymmetry": 0.08, "isotope": "45Sc", "quadrupole_coupling_size_MHz": 5.44, "highest_NQR_line_MHz": 1.17}, "As1": {"Vzz_1e21_V_per_m2": 2.8, "asymmetry": 0.13, "Vzz_axis": "towards a neighbouring Sc", "isotope": "75As", "quadrupole_coupling_size_MHz": 21.0, "highest_NQR_line_MHz": 10.5}, "As2": {"Vzz_1e21_V_per_m2": -1.44, "asymmetry": 0.31, "Vzz_axis": "towards a neighbouring Sc", "isotope": "75As", "quadrupole_coupling_size_MHz": 10.8, "highest_NQR_line_MHz": 5.5}, "Te": {"Vzz_1e21_V_per_m2": -1.51, "asymmetry": 0.3}, "Se": {"Vzz_1e21_V_per_m2": 1.08, "asymmetry": 0.96}}}, "ground_state": {"method": "r²SCAN", "program": "dft", "energy_above_hull_meV_per_atom": 30, "magnetic_order": "none"}, "notes_on_the_results": {"notes": ["By Löwdin's projections, As1's p orbital along the axis of Vzz holds 1.39 electrons, and the two across it 1.39 each on average; As2's p orbital along the axis of Vzz holds 1.40 electrons, and the two across it 1.40 each on average. These counts move charge from anions to cations, so they compare only between sites with like neighbours, and to about 0.03 electron. In our tests an imbalance of under 0.2 electron followed the gradient poorly.", "At Sc1, Sc2, Sc3, Te and Se, a coarser mesh of k-points may change the gradient by up to a quarter, or by 0.04 × 10²¹ V/m² where it is small.", "Where the asymmetry is near 1, Vzz's sign and axis say little."]}, "run_times": {"this_property": ["r²SCAN single point with electric field gradients, 2 runs (12 atoms): 19 s (405 k-points) and 27 s (756 k-points) on 16 vCPUs (AMD EPYC).", "r²SCAN single point (12 atoms, 405 k-points): 24 s on 16 vCPUs (AMD EPYC).", "Together these used 19 vCPU-minutes."]}}